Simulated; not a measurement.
{"material": "Pd₃Pb on Si(111)", "family": "metallic compounds on silicon and germanium", "design": {"semiconductor": "Si", "face": "(111)", "contact": "Pd3Pb"}, "name": "Pd₃Pb on Si(111)", "semiconductor": "Si", "semiconductor_face": "(111)", "contact": "Pd3Pb", "contact_structure": "relaxed from COD 1538795", "contact_space_group": "Pm-3m", "spin": "none, so any magnetic order is left out", "terminating_element": null, "segregated_element": null, "method": "Periodic cells of alternating semiconductor and contact, each with two interfaces and its own orientation of the contact, which takes the strain. The learned potential PET-MAD chose each cell's endings and arrangement. Our DFT code then relaxed all but the semiconductor's middle in r²SCAN (PAW, 480 eV). A barrier joins r²SCAN's Fermi level to the bulk's HSE06 band edges through the electrostatic potential in that middle, with spin–orbit coupling in the valence edge. It and the interface energy are means of the cell's two interfaces. The interface energy is against the bulk semiconductor and the strained contact, whose strain energy is the learned potential's, at the chemical potentials given, which are in the middle of any range that is left free, and against the pure element for any added atoms. That with no reservoir has each cell at the potentials that favour it least, of those that the two crystals allow. A relaxation has settled once its forces are under 0.12 eV/Å and the next step promises under 0.03 eV, or once they are under 0.35 eV/Å and two steps have gained under 0.03 eV.", "check_against_measurements": {"summary": "This method failed its comparison with measurements on such contacts. Against published barriers of 12 compound contacts on Si and Ge, half of them sputtered nitrides and most with one reading, it was 0.30 eV off (root mean square). The difference between two contacts was 0.36 eV off, which is worse than the 0.26 eV of predicting none, and had the right sign in only 7 of 18 pairs that differ by 0.2 eV or more. Three of the nitrides, including the worst miss, had an amorphous layer at the interface, which the calculation lacks, but it fails without them too. SiGe and interface energies are unchecked. So these values are this method's, and aren't known to be a real contact's.", "properties": {}}, "notes": ["every interface is clean and at 0 K; the search lets the outer 3 to 4 Å of each crystal mix, which for a reactive metal can take up most or all of the contact, as that may be only 11 Å thick", "the search is short and can miss the lowest arrangement, and the barriers have no image lowering or band bending", "the k-mesh is shifted to leave out the zone's centre, so states at a band's very edge aren't sampled; a negative barrier means that the Fermi level lies in the band, and its size is rough", "VASP supplied the band edges' small steps from the k-mesh to the true extrema, and the spin–orbit shift"], "caution": "Some of these results are doubtful; see the notes after them.", "electron_barrier_eV": 0.56, "hole_barrier_eV": 0.55, "hse06_band_gap_eV": 1.12, "interface_energy_J_per_m2": -0.12, "interface_energy_with_no_reservoir_J_per_m2": 0.06, "values_are": "means over the cells", "cells_without_a_result": 0, "barrier_standard_error_eV": 0.08, "barrier_standard_error_is": "from the 0.14 eV by which such a contact's cells usually scatter", "chemical_potentials_against_the_elements_eV": {"Si": 0.0, "Pd": -0.22, "Pb": -0.65}, "cells": [{"contact_face": "(111)", "contact_strains_percent": [2.0, 2.0], "area_angstrom2": 89.7, "formula": "Pb15Pd58Si126", "electron_barrier_eV": 0.54, "hole_barrier_eV": 0.58, "interface_energy_J_per_m2": -0.28, "k_mesh": [4, 4, 1], "largest_force_eV_per_angstrom": 0.089, "relaxation_settled": true, "thickest_mixed_layer_angstrom": 3.9, "contact_atoms": 73, "contact_atoms_over_3.6_angstrom_from_the_semiconductors": 28, "structure_from_the_learned_potential": {"lattice_angstrom": [[-1.923, 9.993, 0.0], [-7.693, -6.662, 0.0], [-0.045, 5.019, 41.771]], "species": ["Pd", "Pd", "Pb", "Pb", "Pb", "Pd", "Pd", "Pd", "Pb", "Pd", "Si", "Pd", "Si", "Pd", "Pd", "Si", "Pd", "Pd", "Pd", "Pd", "Si", "Si", "Pb", "Pd", "Pd", "Si", "Pd", "Si", "Pd", "Pd", "Pd", "Pd", "Si", "Si", "Si", "Si", "Si", "Si", "Si", "Si", "Si", "Si", "Si", "Si", "Si", "Si", "Si", "Si", "Si", "Si", "Si", "Si", "Si", "Si", "Si", "Si", "Si", "Si", "Si", "Si", "Si", "Si", "Si", "Si", "Si", "Si", "Si", "Si", "Si", "Si", "Si", "Si", "Si", "Si", "Si", "Si", "Si", "Si", "Si", "Si", "Si", "Si", "Si", "Si", "Si", "Si", "Si", "Si", "Si", "Si", "Si", "Si", "Si", "Si", "Si", "Si", "Si", "Si", "Si", "Si", "Si", "Si", "Si", "Si", "Si", "Si", "Si", "Si", "Si", "Si", "Si", "Si", "Si", "Si", "Si", "Si", "Si", "Si", "Si", "Si", "Si", "Si", "Si", "Si", "Si", "Si", "Si", "Si", "Si", "Si", "Si", "Si", "Si", "Si", "Si", "Si", "Si", "Si", "Si", "Si", "Si", "Si", "Si", "Si", "Pd", "Pd", "Pd", "Si", "Si", "Si", "Pd", "Si", "Pd", "Pd", "Si", "Pd", "Pb", "Pd", "Pd", "Pd", "Pd", "Si", "Si", "Pd", "Pd", "Pd", "Pd", "Pd", "Pd", "Pb", "Pb", "Pd", "Pd", "Pd", "Pb", "Pd", "Pd", "Pd", "Pd", "Pd", "Pd", "Pd", "Pd", "Pd", "Pb", "Pb", "Pb", "Pd", "Pd", "Pd", "Pd", "Pd", "Pd", "Pd", "Pd", "Pd", "Pb", "Pb", "Pb"], "cartesian_positions_angstrom": [[-8.018, 4.215, -17.734], [-3.984, -1.359, -17.777], [-1.427, -0.256, -17.72], [-6.865, -0.672, -17.547], [-5.248, 5.092, -17.559], [-6.135, 2.099, -17.597], [-3.386, 2.762, -17.553], [-2.336, 5.475, -17.438], [-0.621, 3.108, -17.147], [-8.815, 1.426, -16.892], [-4.219, 0.718, -16.657], [-4.283, 7.282, -15.875], [-7.433, 3.112, -15.649], [-7.789, -6.099, -15.531], [-5.712, -4.225, -15.446], [-2.058, 6.541, -15.33], [-4.772, -1.243, -15.145], [-2.489, 2.076, -15.016], [-5.599, 1.613, -14.973], [-3.727, 4.666, -14.983], [-5.704, 6.366, -14.171], [-7.947, -4.116, -14.054], [-2.107, -0.546, -14.005], [-8.222, 1.346, -14.001], [-1.001, 4.94, -13.852], [-6.597, -0.465, -13.835], [-6.198, 4.064, -13.644], [-4.103, 2.846, -13.516], [-3.244, 6.826, -13.197], [-6.096, -2.773, -13.158], [-8.928, 3.898, -12.944], [-4.545, 0.426, -12.805], [-7.67, 2.151, -11.605], [-1.852, 5.518, -11.556], [-5.791, 5.489, -11.546], [-7.653, -4.41, -11.409], [-1.833, -1.28, -11.305], [-5.816, -1.091, -11.316], [-3.826, 2.262, -11.246], [-3.84, 6.474, -10.642], [-1.865, 3.354, -10.633], [-9.556, 3.248, -10.624], [-5.833, 3.292, -10.614], [-5.714, -3.357, -10.598], [-7.742, 0.014, -10.584], [-3.746, -0.098, -10.583], [-1.899, 3.341, -8.264], [-9.595, 3.338, -8.257], [-3.838, 6.629, -8.261], [-5.791, 3.34, -8.25], [-7.704, 0.016, -8.239], [-3.843, 0.007, -8.23], [-5.757, -3.321, -8.23], [-1.906, 1.119, -7.472], [-3.844, 4.42, -7.466], [-1.931, 7.776, -7.466], [-3.827, -2.226, -7.466], [-5.778, 1.121, -7.463], [-7.684, -2.206, -7.46], [-7.689, 4.452, -7.449], [-7.693, -2.221, -5.104], [-1.923, 7.773, -5.104], [-5.77, 1.11, -5.104], [-7.693, 4.442, -5.104], [-1.923, 1.11, -5.104], [-3.846, 4.442, -5.104], [-3.846, -2.221, -5.104], [-5.77, -1.11, -4.318], [-7.693, 2.221, -4.318], [-3.846, 2.221, -4.318], [-5.77, 5.552, -4.318], [-7.693, -4.442, -4.318], [-1.923, 5.552, -4.318], [-1.923, -1.11, -4.318], [-5.77, -1.11, -1.963], [-7.693, 2.221, -1.963], [-3.846, 2.221, -1.963], [-5.77, 5.552, -1.963], [-7.693, -4.442, -1.963], [-1.923, 5.552, -1.963], [-1.923, -1.11, -1.963], [-3.846, 0.0, -1.178], [-5.77, 3.331, -1.178], [-1.923, 3.331, -1.178], [-3.846, 6.662, -1.178], [-5.77, -3.331, -1.178], [-7.693, 0.0, -1.178], [-1.923, 9.993, -1.178], [-3.846, 0.0, 1.178], [-5.77, 3.331, 1.178], [-1.923, 3.331, 1.178], [-3.846, 6.662, 1.178], [-5.77, -3.331, 1.178], [-7.693, 0.0, 1.178], [-1.923, 9.993, 1.178], [-1.923, 1.11, 1.963], [-3.846, 4.442, 1.963], [-7.693, -2.221, 1.963], [-1.923, 7.773, 1.963], [-3.846, -2.221, 1.963], [-5.77, 1.11, 1.963], [-7.693, 4.442, 1.963], [-1.923, 1.11, 4.318], [-3.846, 4.442, 4.318], [-7.693, -2.221, 4.318], [-1.923, 7.773, 4.318], [-3.846, -2.221, 4.318], [-5.77, 1.11, 4.318], [-7.693, 4.442, 4.318], [-7.693, -4.442, 5.104], [-1.923, 5.552, 5.104], [-5.77, -1.11, 5.104], [-7.693, 2.221, 5.104], [-1.923, -1.11, 5.104], [-3.846, 2.221, 5.104], [-5.77, 5.552, 5.104], [-5.8, -1.089, 7.431], [-3.832, 2.233, 7.461], [-5.758, 5.548, 7.47], [-1.917, -1.148, 7.471], [-7.693, 2.245, 7.47], [-7.735, -4.461, 7.476], [-1.928, 5.542, 7.48], [-5.797, -3.324, 8.135], [-3.852, -0.005, 8.155], [-7.715, 0.034, 8.237], [-5.747, 3.326, 8.273], [-1.939, 9.969, 8.299], [-3.836, 6.631, 8.319], [-1.932, 3.338, 8.336], [-5.792, -3.31, 10.445], [-3.892, -0.022, 10.475], [-7.717, 0.054, 10.587], [-5.744, 3.298, 10.668], [-1.925, 9.908, 10.702], [-3.832, 6.612, 10.719], [-1.935, 3.323, 10.766], [-7.694, 4.502, 11.232], [-3.89, -2.242, 11.248], [-7.614, -2.15, 11.341], [-1.989, 1.036, 11.361], [-5.762, 1.056, 11.451], [-1.911, 7.693, 11.656], [-3.865, 4.422, 11.663], [-1.678, 4.487, 13.125], [-0.657, -0.352, 13.244], [-5.57, 3.219, 13.343], [-7.338, 4.93, 13.481], [-2.882, 0.626, 13.525], [-4.359, -2.155, 13.524], [-5.266, 0.227, 13.641], [-7.116, -1.449, 13.694], [-3.07, 6.82, 13.698], [-8.069, 0.778, 13.87], [-3.645, 4.418, 14.462], [-5.479, 5.845, 14.724], [-0.86, 2.244, 14.863], [-6.075, -3.216, 14.83], [-2.768, -1.248, 14.986], [-8.054, 3.358, 15.023], [-3.756, 2.12, 15.153], [-6.292, 1.706, 15.29], [-2.218, 8.407, 15.329], [-6.532, -0.694, 16.011], [-4.04, 4.691, 16.856], [-0.444, 0.264, 17.091], [-8.158, 1.409, 17.033], [-4.293, -2.703, 17.094], [-3.394, 7.442, 17.11], [-1.3, 5.336, 17.178], [-6.977, 4.538, 17.232], [-7.147, -3.516, 17.304], [-2.193, 2.561, 17.375], [-5.388, 2.01, 17.394], [-3.393, -0.018, 17.334], [-2.907, 6.002, 19.453], [-0.955, 3.735, 19.582], [-7.751, -0.117, 19.508], [-6.795, -5.163, 19.55], [-6.924, 2.652, 19.552], [-5.788, 5.516, 19.466], [-4.879, 0.431, 19.628], [-2.918, -1.781, 19.515], [-1.932, 0.94, 19.609], [-3.922, 3.254, 19.47], [-1.994, 8.728, 19.528], [-5.819, -2.275, 19.458], [-5.582, 3.81, 21.725], [-3.549, 1.63, 21.878], [-2.655, 4.34, 21.676], [-1.656, -0.661, 21.901], [-1.617, 7.051, 21.979], [-8.408, 3.186, 21.956], [-7.405, -1.804, 21.836], [-5.524, -3.987, 21.851], [-4.492, -1.236, 21.846], [-6.406, 1.051, 21.875], [-4.507, 6.535, 21.849], [-0.635, 2.081, 21.962]]}, "structure_relaxed_in_r2scan": {"lattice_angstrom": [[-1.923, 9.993, 0.0], [-7.693, -6.662, 0.0], [-0.041, 5.009, 41.756]], "species": ["Pd", "Pd", "Pb", "Pb", "Pb", "Pd", "Pd", "Pd", "Pb", "Pd", "Si", "Pd", "Si", "Pd", "Pd", "Si", "Pd", "Pd", "Pd", "Pd", "Si", "Si", "Pb", "Pd", "Pd", "Si", "Pd", "Si", "Pd", "Pd", "Pd", "Pd", "Si", "Si", "Si", "Si", "Si", "Si", "Si", "Si", "Si", "Si", "Si", "Si", "Si", "Si", "Si", "Si", "Si", "Si", "Si", "Si", "Si", "Si", "Si", "Si", "Si", "Si", "Si", "Si", "Si", "Si", "Si", "Si", "Si", "Si", "Si", "Si", "Si", "Si", "Si", "Si", "Si", "Si", "Si", "Si", "Si", "Si", "Si", "Si", "Si", "Si", "Si", "Si", "Si", "Si", "Si", "Si", "Si", "Si", "Si", "Si", "Si", "Si", "Si", "Si", "Si", "Si", "Si", "Si", "Si", "Si", "Si", "Si", "Si", "Si", "Si", "Si", "Si", "Si", "Si", "Si", "Si", "Si", "Si", "Si", "Si", "Si", "Si", "Si", "Si", "Si", "Si", "Si", "Si", "Si", "Si", "Si", "Si", "Si", "Si", "Si", "Si", "Si", "Si", "Si", "Si", "Si", "Si", "Si", "Si", "Si", "Si", "Si", "Pd", "Pd", "Pd", "Si", "Si", "Si", "Pd", "Si", "Pd", "Pd", "Si", "Pd", "Pb", "Pd", "Pd", "Pd", "Pd", "Si", "Si", "Pd", "Pd", "Pd", "Pd", "Pd", "Pd", "Pb", "Pb", "Pd", "Pd", "Pd", "Pb", "Pd", "Pd", "Pd", "Pd", "Pd", "Pd", "Pd", "Pd", "Pd", "Pb", "Pb", "Pb", "Pd", "Pd", "Pd", "Pd", "Pd", "Pd", "Pd", "Pd", "Pd", "Pb", "Pb", "Pb"], "cartesian_positions_angstrom": [[-8.007, 4.206, -17.727], [-3.989, -1.331, -17.753], [-1.433, -0.23, -17.729], [-6.902, -0.648, -17.605], [-5.248, 5.087, -17.579], [-6.147, 2.1, -17.598], [-3.378, 2.768, -17.522], [-2.275, 5.491, -17.426], [-0.648, 3.119, -17.133], [-8.819, 1.472, -16.823], [-4.234, 0.749, -16.654], [-4.308, 7.243, -15.909], [-7.426, 3.139, -15.623], [-7.788, -6.071, -15.51], [-5.76, -4.206, -15.451], [-2.062, 6.554, -15.316], [-4.754, -1.176, -15.139], [-2.446, 2.114, -14.953], [-5.589, 1.655, -14.946], [-3.669, 4.667, -14.976], [-5.725, 6.436, -14.186], [-7.917, -4.103, -13.974], [-2.086, -0.572, -14.064], [-8.202, 1.311, -13.979], [-0.947, 4.977, -13.854], [-6.553, -0.434, -13.769], [-6.166, 4.16, -13.688], [-4.114, 2.877, -13.484], [-3.308, 6.82, -13.19], [-6.017, -2.736, -13.192], [-8.87, 3.858, -12.92], [-4.458, 0.408, -12.804], [-7.697, 2.108, -11.566], [-1.863, 5.498, -11.57], [-5.82, 5.415, -11.505], [-7.681, -4.458, -11.401], [-1.882, -1.274, -11.327], [-5.817, -1.1, -11.293], [-3.863, 2.254, -11.219], [-3.863, 6.454, -10.667], [-1.884, 3.34, -10.65], [-9.603, 3.23, -10.632], [-5.861, 3.253, -10.565], [-5.74, -3.383, -10.622], [-7.761, -0.016, -10.584], [-3.778, -0.109, -10.552], [-1.908, 3.341, -8.273], [-9.598, 3.334, -8.262], [-3.839, 6.636, -8.278], [-5.801, 3.328, -8.217], [-7.709, 0.005, -8.236], [-3.843, 0.009, -8.207], [-5.766, -3.325, -8.248], [-1.904, 1.122, -7.475], [-3.847, 4.424, -7.472], [-1.931, 7.776, -7.468], [-3.834, -2.231, -7.474], [-5.785, 1.11, -7.453], [-7.69, -2.216, -7.461], [-7.699, 4.453, -7.447], [-7.693, -2.221, -5.104], [-1.923, 7.773, -5.104], [-5.77, 1.11, -5.104], [-7.693, 4.442, -5.104], [-1.923, 1.11, -5.104], [-3.846, 4.442, -5.104], [-3.846, -2.221, -5.104], [-5.77, -1.11, -4.318], [-7.693, 2.221, -4.318], [-3.846, 2.221, -4.318], [-5.77, 5.552, -4.318], [-7.693, -4.442, -4.318], [-1.923, 5.552, -4.318], [-1.923, -1.11, -4.318], [-5.77, -1.11, -1.963], [-7.693, 2.221, -1.963], [-3.846, 2.221, -1.963], [-5.77, 5.552, -1.963], [-7.693, -4.442, -1.963], [-1.923, 5.552, -1.963], [-1.923, -1.11, -1.963], [-3.846, 0.0, -1.178], [-5.77, 3.331, -1.178], [-1.923, 3.331, -1.178], [-3.846, 6.662, -1.178], [-5.77, -3.331, -1.178], [-7.693, 0.0, -1.178], [-1.923, 9.993, -1.178], [-3.846, 0.0, 1.178], [-5.77, 3.331, 1.178], [-1.923, 3.331, 1.178], [-3.846, 6.662, 1.178], [-5.77, -3.331, 1.178], [-7.693, 0.0, 1.178], [-1.923, 9.993, 1.178], [-1.923, 1.11, 1.963], [-3.846, 4.442, 1.963], [-7.693, -2.221, 1.963], [-1.923, 7.773, 1.963], [-3.846, -2.221, 1.963], [-5.77, 1.11, 1.963], [-7.693, 4.442, 1.963], [-1.923, 1.11, 4.318], [-3.846, 4.442, 4.318], [-7.693, -2.221, 4.318], [-1.923, 7.773, 4.318], [-3.846, -2.221, 4.318], [-5.77, 1.11, 4.318], [-7.693, 4.442, 4.318], [-7.693, -4.442, 5.104], [-1.923, 5.552, 5.104], [-5.77, -1.11, 5.104], [-7.693, 2.221, 5.104], [-1.923, -1.11, 5.104], [-3.846, 2.221, 5.104], [-5.77, 5.552, 5.104], [-5.799, -1.092, 7.426], [-3.833, 2.234, 7.462], [-5.76, 5.541, 7.473], [-1.914, -1.15, 7.465], [-7.7, 2.237, 7.471], [-7.734, -4.466, 7.482], [-1.938, 5.544, 7.472], [-5.796, -3.324, 8.133], [-3.847, -0.01, 8.141], [-7.718, 0.021, 8.221], [-5.752, 3.316, 8.278], [-1.941, 9.964, 8.307], [-3.842, 6.635, 8.316], [-1.931, 3.34, 8.329], [-5.787, -3.315, 10.444], [-3.886, -0.026, 10.457], [-7.72, 0.038, 10.565], [-5.751, 3.274, 10.675], [-1.913, 9.883, 10.711], [-3.818, 6.61, 10.722], [-1.931, 3.306, 10.755], [-7.702, 4.493, 11.227], [-3.874, -2.245, 11.239], [-7.621, -2.16, 11.33], [-1.987, 1.021, 11.361], [-5.768, 1.026, 11.412], [-1.892, 7.657, 11.674], [-3.864, 4.418, 11.631], [-1.712, 4.408, 13.128], [-0.653, -0.388, 13.215], [-5.547, 3.294, 13.364], [-7.336, 4.956, 13.467], [-2.875, 0.645, 13.526], [-4.364, -2.11, 13.508], [-5.266, 0.24, 13.632], [-7.161, -1.399, 13.657], [-2.998, 6.787, 13.809], [-8.059, 0.818, 13.892], [-3.648, 4.442, 14.487], [-5.493, 5.888, 14.688], [-0.842, 2.213, 14.935], [-6.102, -3.17, 14.778], [-2.777, -1.231, 14.987], [-8.066, 3.401, 15.015], [-3.738, 2.13, 15.153], [-6.268, 1.762, 15.264], [-2.215, 8.462, 15.349], [-6.528, -0.678, 15.987], [-4.03, 4.706, 16.84], [-0.462, 0.268, 17.097], [-8.153, 1.427, 17.016], [-4.266, -2.683, 17.097], [-3.372, 7.438, 17.099], [-1.287, 5.336, 17.197], [-6.968, 4.542, 17.26], [-7.114, -3.473, 17.299], [-2.191, 2.58, 17.397], [-5.404, 2.009, 17.385], [-3.382, -0.01, 17.378], [-2.897, 5.994, 19.454], [-0.946, 3.74, 19.582], [-7.748, -0.117, 19.516], [-6.793, -5.158, 19.538], [-6.933, 2.642, 19.539], [-5.754, 5.521, 19.468], [-4.872, 0.448, 19.65], [-2.91, -1.783, 19.523], [-1.932, 0.946, 19.642], [-3.938, 3.249, 19.456], [-2.007, 8.717, 19.524], [-5.8, -2.264, 19.458], [-5.594, 3.806, 21.714], [-3.558, 1.63, 21.882], [-2.665, 4.311, 21.659], [-1.663, -0.651, 21.918], [-1.63, 7.045, 21.96], [-8.428, 3.173, 21.92], [-7.409, -1.804, 21.825], [-5.515, -3.999, 21.805], [-4.499, -1.247, 21.831], [-6.415, 1.065, 21.871], [-4.491, 6.545, 21.844], [-0.639, 2.085, 21.962]]}}, {"contact_face": "(111)", "contact_strains_percent": [2.0, 2.0], "area_angstrom2": 89.7, "formula": "Pb16Pd57Si109", "electron_barrier_eV": 0.61, "hole_barrier_eV": 0.51, "interface_energy_J_per_m2": -0.16, "depth_of_the_deepest_atom_whose_bonding_differs_from_the_bulks_angstrom": 3.9, "k_mesh": [4, 4, 1], "largest_force_eV_per_angstrom": 0.064, "relaxation_settled": true, "thickest_mixed_layer_angstrom": 2.9, "contact_atoms": 73, "contact_atoms_over_3.6_angstrom_from_the_semiconductors": 30, "structure_from_the_learned_potential": {"lattice_angstrom": [[-1.923, 9.993, 0.0], [-7.693, -6.662, 0.0], [-0.836, -1.416, 37.975]], "species": ["Pb", "Pb", "Pd", "Pb", "Pd", "Pd", "Pd", "Pd", "Pd", "Pd", "Pd", "Pd", "Si", "Si", "Pd", "Pd", "Pb", "Pd", "Pd", "Pd", "Pd", "Pb", "Pd", "Pb", "Pd", "Si", "Pd", "Si", "Si", "Pd", "Pd", "Si", "Si", "Si", "Si", "Si", "Si", "Si", "Si", "Si", "Si", "Si", "Si", "Si", "Si", "Si", "Si", "Si", "Si", "Si", "Si", "Si", "Si", "Si", "Si", "Si", "Si", "Si", "Si", "Si", "Si", "Si", "Si", "Si", "Si", "Si", "Si", "Si", "Si", "Si", "Si", "Si", "Si", "Si", "Si", "Si", "Si", "Si", "Si", "Si", "Si", "Si", "Si", "Si", "Si", "Si", "Si", "Si", "Si", "Si", "Si", "Si", "Si", "Si", "Si", "Si", "Si", "Si", "Si", "Si", "Si", "Si", "Si", "Si", "Si", "Si", "Si", "Si", "Si", "Si", "Si", "Si", "Si", "Si", "Si", "Si", "Si", "Si", "Si", "Si", "Si", "Si", "Si", "Si", "Si", "Si", "Si", "Si", "Si", "Pd", "Pd", "Pd", "Pd", "Pd", "Pd", "Pd", "Pd", "Pd", "Si", "Pd", "Pb", "Si", "Si", "Si", "Si", "Si", "Pd", "Pd", "Pd", "Pd", "Pd", "Pd", "Pb", "Pb", "Pd", "Pd", "Pb", "Pd", "Pd", "Pd", "Pd", "Pd", "Pd", "Pd", "Pd", "Pd", "Pd", "Pb", "Pb", "Pb", "Pd", "Pd", "Pd", "Pd", "Pd", "Pd", "Pd", "Pd", "Pd", "Pb", "Pb", "Pb"], "cartesian_positions_angstrom": [[-4.421, 1.246, -14.53], [-2.462, 6.873, -14.502], [-1.39, 1.945, -14.482], [-6.248, -4.168, -14.365], [-3.188, 4.05, -14.453], [-8.13, -2.039, -14.419], [-7.29, 0.733, -14.387], [-2.485, -1.003, -14.45], [-9.236, 3.008, -14.377], [-5.268, -1.48, -14.329], [-6.202, 3.516, -14.277], [-5.2, 6.236, -14.242], [-1.424, 0.254, -12.803], [-4.524, 4.352, -12.612], [-1.212, 6.154, -12.225], [-3.09, 2.078, -12.242], [-7.835, 2.32, -12.122], [-5.629, 0.38, -12.032], [-6.644, 5.3, -12.011], [-7.692, -4.749, -11.888], [-6.605, -2.163, -11.862], [-3.575, -1.909, -11.842], [-3.838, 5.968, -10.956], [-1.721, 3.896, -10.754], [-5.281, 3.033, -10.722], [-7.318, -0.277, -10.539], [-1.752, 0.101, -10.471], [-4.085, 0.976, -10.404], [-6.074, -3.813, -10.323], [-1.763, 7.83, -9.938], [-7.94, 3.808, -9.89], [-3.814, 6.652, -8.551], [-1.997, 9.929, -8.37], [-5.768, 3.348, -8.387], [-3.857, 0.082, -8.235], [-7.663, 0.045, -8.225], [-1.918, 3.393, -8.125], [-5.754, -3.292, -8.1], [-3.75, -2.196, -7.543], [-3.883, 4.513, -7.501], [-1.904, 1.141, -7.484], [-1.99, 7.74, -7.458], [-7.694, 4.438, -7.458], [-5.776, 1.192, -7.43], [-7.686, -2.165, -7.415], [-7.693, -2.221, -5.104], [-1.923, 7.773, -5.104], [-5.77, 1.11, -5.104], [-7.693, 4.442, -5.104], [-1.923, 1.11, -5.104], [-3.846, 4.442, -5.104], [-3.846, -2.221, -5.104], [-5.77, -1.11, -4.318], [-7.693, 2.221, -4.318], [-3.846, 2.221, -4.318], [-5.77, 5.552, -4.318], [-7.693, -4.442, -4.318], [-1.923, 5.552, -4.318], [-1.923, -1.11, -4.318], [-5.77, -1.11, -1.963], [-7.693, 2.221, -1.963], [-3.846, 2.221, -1.963], [-5.77, 5.552, -1.963], [-7.693, -4.442, -1.963], [-1.923, 5.552, -1.963], [-1.923, -1.11, -1.963], [-3.846, 0.0, -1.178], [-5.77, 3.331, -1.178], [-1.923, 3.331, -1.178], [-3.846, 6.662, -1.178], [-5.77, -3.331, -1.178], [-7.693, 0.0, -1.178], [-1.923, 9.993, -1.178], [-3.846, 0.0, 1.178], [-5.77, 3.331, 1.178], [-1.923, 3.331, 1.178], [-3.846, 6.662, 1.178], [-5.77, -3.331, 1.178], [-7.693, 0.0, 1.178], [-1.923, 9.993, 1.178], [-1.923, 1.11, 1.963], [-3.846, 4.442, 1.963], [-7.693, -2.221, 1.963], [-1.923, 7.773, 1.963], [-3.846, -2.221, 1.963], [-5.77, 1.11, 1.963], [-7.693, 4.442, 1.963], [-1.923, 1.11, 4.318], [-3.846, 4.442, 4.318], [-7.693, -2.221, 4.318], [-1.923, 7.773, 4.318], [-3.846, -2.221, 4.318], [-5.77, 1.11, 4.318], [-7.693, 4.442, 4.318], [-7.693, -4.442, 5.104], [-1.923, 5.552, 5.104], [-5.77, -1.11, 5.104], [-7.693, 2.221, 5.104], [-1.923, -1.11, 5.104], [-3.846, 2.221, 5.104], [-5.77, 5.552, 5.104], [-5.765, -1.133, 7.449], [-7.699, -4.462, 7.459], [-7.69, 2.211, 7.457], [-3.873, 2.239, 7.451], [-1.939, 5.566, 7.47], [-1.913, -1.122, 7.478], [-5.795, 5.54, 7.479], [-3.844, 0.015, 8.192], [-7.674, -0.014, 8.211], [-1.931, 3.331, 8.193], [-5.799, -3.342, 8.266], [-9.6, 3.312, 8.273], [-3.882, 6.654, 8.299], [-5.794, 3.323, 8.284], [-3.86, 0.118, 10.529], [-7.63, -0.014, 10.561], [-1.913, 3.324, 10.541], [-5.827, -3.304, 10.641], [-9.584, 3.324, 10.659], [-5.827, 3.32, 10.66], [-3.884, 6.702, 10.698], [-3.978, -2.054, 11.398], [-1.851, 7.694, 11.382], [-1.87, 1.139, 11.427], [-3.867, 4.381, 11.405], [-7.729, -2.186, 11.444], [-7.694, 4.501, 11.541], [-5.781, 1.121, 11.541], [-5.22, 6.109, 12.876], [-8.569, 2.58, 13.05], [-3.662, 0.327, 13.008], [-1.727, 3.684, 13.113], [-5.472, -1.9, 13.541], [-8.511, -0.348, 13.331], [-0.97, 1.126, 13.68], [-4.461, 3.486, 13.661], [-5.881, -4.813, 13.897], [-3.086, 5.524, 13.828], [-6.136, 1.082, 13.932], [-1.845, -1.513, 14.217], [-7.618, -2.342, 14.498], [-6.627, 3.292, 14.652], [-2.959, 1.923, 14.659], [-4.249, -3.363, 14.962], [-8.448, 1.292, 15.022], [-1.375, 3.167, 16.075], [-8.029, -0.725, 16.28], [-6.238, 4.818, 16.502], [-4.332, 2.683, 16.436], [-6.185, -2.918, 16.318], [-2.354, 0.438, 16.508], [-5.142, -0.163, 16.482], [-7.215, -5.662, 16.558], [-7.029, 2.078, 16.706], [-2.316, 8.25, 16.73], [-3.253, 5.423, 16.57], [-3.193, -2.331, 16.734], [-7.428, -3.962, 18.825], [-0.708, -0.078, 18.963], [-7.464, 3.772, 18.952], [-3.568, 7.048, 18.99], [-4.57, 4.32, 18.847], [-1.622, 4.857, 18.778], [-5.467, 1.538, 18.952], [-6.481, -1.213, 18.811], [-3.597, -0.646, 18.921], [-2.622, 2.129, 18.822], [-4.594, -3.475, 18.932], [-8.391, 0.973, 18.979], [-2.919, 3.768, 21.152], [-3.888, 0.978, 21.23], [-0.979, 1.591, 21.193], [-4.899, -1.803, 21.186], [-5.821, -4.561, 21.287], [-4.888, 5.928, 21.23], [-8.709, 2.682, 21.31], [-1.967, 6.529, 21.242], [-6.81, 0.445, 21.243], [-5.823, 3.207, 21.256], [-7.756, -2.349, 21.234], [-1.988, -1.214, 21.197]]}, "structure_relaxed_in_r2scan": {"lattice_angstrom": [[-1.923, 9.993, 0.0], [-7.693, -6.662, 0.0], [-0.849, -1.409, 37.921]], "species": ["Pb", "Pb", "Pd", "Pb", "Pd", "Pd", "Pd", "Pd", "Pd", "Pd", "Pd", "Pd", "Si", "Si", "Pd", "Pd", "Pb", "Pd", "Pd", "Pd", "Pd", "Pb", "Pd", "Pb", "Pd", "Si", "Pd", "Si", "Si", "Pd", "Pd", "Si", "Si", "Si", "Si", "Si", "Si", "Si", "Si", "Si", "Si", "Si", "Si", "Si", "Si", "Si", "Si", "Si", "Si", "Si", "Si", "Si", "Si", "Si", "Si", "Si", "Si", "Si", "Si", "Si", "Si", "Si", "Si", "Si", "Si", "Si", "Si", "Si", "Si", "Si", "Si", "Si", "Si", "Si", "Si", "Si", "Si", "Si", "Si", "Si", "Si", "Si", "Si", "Si", "Si", "Si", "Si", "Si", "Si", "Si", "Si", "Si", "Si", "Si", "Si", "Si", "Si", "Si", "Si", "Si", "Si", "Si", "Si", "Si", "Si", "Si", "Si", "Si", "Si", "Si", "Si", "Si", "Si", "Si", "Si", "Si", "Si", "Si", "Si", "Si", "Si", "Si", "Si", "Si", "Si", "Si", "Si", "Si", "Si", "Pd", "Pd", "Pd", "Pd", "Pd", "Pd", "Pd", "Pd", "Pd", "Si", "Pd", "Pb", "Si", "Si", "Si", "Si", "Si", "Pd", "Pd", "Pd", "Pd", "Pd", "Pd", "Pb", "Pb", "Pd", "Pd", "Pb", "Pd", "Pd", "Pd", "Pd", "Pd", "Pd", "Pd", "Pd", "Pd", "Pd", "Pb", "Pb", "Pb", "Pd", "Pd", "Pd", "Pd", "Pd", "Pd", "Pd", "Pd", "Pd", "Pb", "Pb", "Pb"], "cartesian_positions_angstrom": [[-4.399, 1.243, -14.525], [-2.444, 6.84, -14.497], [-1.336, 1.948, -14.431], [-6.217, -4.18, -14.335], [-3.211, 4.025, -14.404], [-8.143, -2.033, -14.421], [-7.266, 0.734, -14.378], [-2.454, -1.018, -14.413], [-9.218, 2.99, -14.339], [-5.252, -1.486, -14.345], [-6.188, 3.492, -14.175], [-5.167, 6.208, -14.183], [-1.396, 0.243, -12.766], [-4.504, 4.341, -12.51], [-1.134, 6.167, -12.204], [-3.06, 2.053, -12.206], [-7.845, 2.283, -12.093], [-5.6, 0.305, -12.051], [-6.62, 5.36, -11.95], [-7.74, -4.727, -11.807], [-6.619, -2.211, -11.877], [-3.562, -1.894, -11.875], [-3.811, 6.081, -10.968], [-1.8, 3.955, -10.738], [-5.34, 2.949, -10.757], [-7.254, -0.328, -10.516], [-1.714, 0.078, -10.438], [-4.073, 0.917, -10.41], [-6.098, -3.803, -10.285], [-1.747, 7.834, -9.934], [-7.944, 3.825, -9.891], [-3.835, 6.65, -8.535], [-1.986, 9.953, -8.344], [-5.791, 3.341, -8.39], [-3.881, 0.089, -8.208], [-7.684, 0.058, -8.228], [-1.95, 3.405, -8.11], [-5.758, -3.281, -8.069], [-3.752, -2.184, -7.535], [-3.916, 4.512, -7.505], [-1.913, 1.149, -7.494], [-2.02, 7.756, -7.469], [-7.7, 4.441, -7.448], [-5.798, 1.197, -7.429], [-7.706, -2.158, -7.423], [-7.693, -2.221, -5.104], [-1.923, 7.773, -5.104], [-5.77, 1.11, -5.104], [-7.693, 4.442, -5.104], [-1.923, 1.11, -5.104], [-3.846, 4.442, -5.104], [-3.846, -2.221, -5.104], [-5.77, -1.11, -4.318], [-7.693, 2.221, -4.318], [-3.846, 2.221, -4.318], [-5.77, 5.552, -4.318], [-7.693, -4.442, -4.318], [-1.923, 5.552, -4.318], [-1.923, -1.11, -4.318], [-5.77, -1.11, -1.963], [-7.693, 2.221, -1.963], [-3.846, 2.221, -1.963], [-5.77, 5.552, -1.963], [-7.693, -4.442, -1.963], [-1.923, 5.552, -1.963], [-1.923, -1.11, -1.963], [-3.846, 0.0, -1.178], [-5.77, 3.331, -1.178], [-1.923, 3.331, -1.178], [-3.846, 6.662, -1.178], [-5.77, -3.331, -1.178], [-7.693, 0.0, -1.178], [-1.923, 9.993, -1.178], [-3.846, 0.0, 1.178], [-5.77, 3.331, 1.178], [-1.923, 3.331, 1.178], [-3.846, 6.662, 1.178], [-5.77, -3.331, 1.178], [-7.693, 0.0, 1.178], [-1.923, 9.993, 1.178], [-1.923, 1.11, 1.963], [-3.846, 4.442, 1.963], [-7.693, -2.221, 1.963], [-1.923, 7.773, 1.963], [-3.846, -2.221, 1.963], [-5.77, 1.11, 1.963], [-7.693, 4.442, 1.963], [-1.923, 1.11, 4.318], [-3.846, 4.442, 4.318], [-7.693, -2.221, 4.318], [-1.923, 7.773, 4.318], [-3.846, -2.221, 4.318], [-5.77, 1.11, 4.318], [-7.693, 4.442, 4.318], [-7.693, -4.442, 5.104], [-1.923, 5.552, 5.104], [-5.77, -1.11, 5.104], [-7.693, 2.221, 5.104], [-1.923, -1.11, 5.104], [-3.846, 2.221, 5.104], [-5.77, 5.552, 5.104], [-5.762, -1.127, 7.446], [-7.698, -4.468, 7.466], [-7.684, 2.215, 7.456], [-3.873, 2.235, 7.451], [-1.944, 5.564, 7.472], [-1.911, -1.124, 7.485], [-5.793, 5.543, 7.482], [-3.84, 0.014, 8.203], [-7.677, -0.01, 8.193], [-1.935, 3.327, 8.191], [-5.8, -3.336, 8.259], [-9.592, 3.301, 8.29], [-3.883, 6.652, 8.311], [-5.788, 3.327, 8.288], [-3.852, 0.118, 10.546], [-7.625, -0.004, 10.538], [-1.914, 3.333, 10.534], [-5.834, -3.285, 10.632], [-9.586, 3.346, 10.692], [-5.824, 3.322, 10.673], [-3.884, 6.718, 10.713], [-3.988, -2.058, 11.413], [-1.844, 7.691, 11.37], [-1.881, 1.145, 11.428], [-3.861, 4.395, 11.397], [-7.741, -2.166, 11.405], [-7.682, 4.531, 11.527], [-5.778, 1.116, 11.519], [-5.195, 6.13, 12.906], [-8.543, 2.595, 12.998], [-3.651, 0.297, 13.037], [-1.742, 3.643, 13.105], [-5.444, -1.912, 13.541], [-8.484, -0.351, 13.293], [-0.957, 1.108, 13.699], [-4.472, 3.484, 13.649], [-5.868, -4.832, 13.889], [-3.045, 5.519, 13.814], [-6.117, 1.076, 13.92], [-1.842, -1.517, 14.241], [-7.609, -2.369, 14.459], [-6.641, 3.275, 14.648], [-2.948, 1.928, 14.649], [-4.281, -3.353, 14.99], [-8.44, 1.278, 14.994], [-1.391, 3.166, 16.051], [-8.01, -0.732, 16.24], [-6.271, 4.796, 16.496], [-4.307, 2.703, 16.441], [-6.218, -2.937, 16.322], [-2.378, 0.45, 16.517], [-5.133, -0.169, 16.496], [-7.25, -5.655, 16.596], [-7.004, 2.058, 16.704], [-2.308, 8.266, 16.71], [-3.269, 5.445, 16.561], [-3.186, -2.314, 16.744], [-7.411, -3.96, 18.836], [-0.704, -0.092, 18.978], [-7.457, 3.75, 18.962], [-3.561, 7.048, 18.991], [-4.585, 4.331, 18.833], [-1.607, 4.869, 18.743], [-5.447, 1.554, 18.952], [-6.466, -1.207, 18.785], [-3.583, -0.631, 18.922], [-2.617, 2.151, 18.809], [-4.591, -3.477, 18.92], [-8.4, 0.984, 18.967], [-2.925, 3.768, 21.119], [-3.847, 0.983, 21.226], [-0.982, 1.602, 21.175], [-4.88, -1.806, 21.157], [-5.817, -4.563, 21.272], [-4.896, 5.921, 21.208], [-8.697, 2.666, 21.321], [-1.958, 6.537, 21.221], [-6.793, 0.451, 21.204], [-5.83, 3.208, 21.261], [-7.752, -2.333, 21.197], [-1.986, -1.226, 21.187]]}}, {"contact_face": "(111)", "contact_strains_percent": [0.2, 0.2], "area_angstrom2": 115.3, "formula": "Pb22Pd73Si145", "electron_barrier_eV": 0.54, "hole_barrier_eV": 0.58, "interface_energy_J_per_m2": 0.09, "rough_electron_barriers_at_the_semiconductors_upper_and_lower_faces_from_the_field_in_its_middle_eV": [0.65, 0.43], "depth_of_the_deepest_atom_whose_bonding_differs_from_the_bulks_angstrom": 4.0, "k_mesh": [4, 4, 1], "largest_force_eV_per_angstrom": 0.039, "relaxation_settled": true, "thickest_mixed_layer_angstrom": 4.7, "contact_atoms": 95, "contact_atoms_over_3.6_angstrom_from_the_semiconductors": 35, "structure_from_the_learned_potential": {"lattice_angstrom": [[11.539, 0.0, 0.0], [-5.77, 9.993, 0.0], [3.428, -2.839, 39.225]], "species": ["Pb", "Pd", "Pb", "Pd", "Pb", "Pb", "Pd", "Pd", "Pd", "Pd", "Pd", "Pd", "Pd", "Pd", "Pd", "Si", "Si", "Si", "Pd", "Si", "Si", "Pd", "Pd", "Pd", "Pb", "Pd", "Pd", "Pd", "Pb", "Pb", "Si", "Pd", "Si", "Si", "Pd", "Pd", "Pb", "Si", "Si", "Pd", "Pd", "Pd", "Pd", "Si", "Si", "Si", "Si", "Si", "Pd", "Si", "Si", "Si", "Si", "Si", "Si", "Si", "Si", "Si", "Si", "Si", "Si", "Si", "Si", "Si", "Si", "Si", "Si", "Si", "Si", "Si", "Si", "Si", "Si", "Si", "Si", "Si", "Si", "Si", "Si", "Si", "Si", "Si", "Si", "Si", "Si", "Si", "Si", "Si", "Si", "Si", "Si", "Si", "Si", "Si", "Si", "Si", "Si", "Si", "Si", "Si", "Si", "Si", "Si", "Si", "Si", "Si", "Si", "Si", "Si", "Si", "Si", "Si", "Si", "Si", "Si", "Si", "Si", "Si", "Si", "Si", "Si", "Si", "Si", "Si", "Si", "Si", "Si", "Si", "Si", "Si", "Si", "Si", "Si", "Si", "Si", "Si", "Si", "Si", "Si", "Si", "Si", "Si", "Si", "Si", "Si", "Si", "Si", "Si", "Si", "Si", "Si", "Si", "Si", "Si", "Si", "Si", "Si", "Si", "Si", "Si", "Si", "Si", "Si", "Si", "Si", "Si", "Si", "Si", "Si", "Pd", "Pd", "Pd", "Pd", "Pd", "Pd", "Si", "Si", "Pd", "Pd", "Pd", "Si", "Si", "Pd", "Si", "Si", "Pd", "Pd", "Pd", "Si", "Pd", "Si", "Pd", "Si", "Pd", "Pd", "Pd", "Si", "Pd", "Pd", "Pb", "Pd", "Pb", "Pd", "Pb", "Pd", "Pb", "Pb", "Pb", "Pd", "Pd", "Pd", "Pd", "Pd", "Pd", "Pd", "Pd", "Pd", "Pd", "Pd", "Pd", "Pb", "Pb", "Pb", "Pb", "Pd", "Pd", "Pd", "Pd", "Pd", "Pd", "Pd", "Pd", "Pd", "Pd", "Pd", "Pd", "Pb", "Pb", "Pb", "Pb"], "cartesian_positions_angstrom": [[-0.784, 9.576, -18.102], [3.568, 6.743, -17.971], [7.782, 4.527, -17.809], [9.123, 1.759, -17.962], [4.904, 9.359, -17.896], [2.183, 3.872, -17.86], [-3.683, 9.737, -17.9], [2.008, 9.306, -17.865], [-0.952, 4.288, -17.815], [4.976, 4.418, -17.584], [6.44, 1.875, -17.606], [6.411, 7.013, -17.681], [-2.235, 7.189, -17.65], [0.369, 1.842, -17.563], [0.696, 6.573, -17.523], [-1.084, 5.85, -16.122], [-1.424, 2.69, -16.052], [2.497, 6.027, -15.984], [4.03, 1.179, -15.984], [-2.716, 8.897, -15.936], [5.71, 3.045, -15.726], [3.638, 8.268, -15.676], [-5.093, 8.97, -15.418], [8.369, 1.014, -15.316], [0.878, 8.519, -15.337], [3.553, 3.941, -15.075], [7.932, 3.719, -14.915], [-3.16, 6.61, -15.053], [5.417, 6.187, -14.993], [1.42, 1.855, -14.944], [4.13, 9.776, -13.975], [-1.26, 9.413, -13.856], [4.504, 1.975, -13.713], [6.916, 1.883, -13.646], [2.42, 6.542, -13.679], [-1.104, 2.32, -13.67], [-0.179, 5.1, -13.652], [-3.502, 8.655, -13.608], [7.679, 5.335, -13.13], [0.431, 0.012, -12.846], [1.775, 9.619, -12.779], [3.87, 4.527, -12.249], [-2.101, 7.111, -12.352], [-0.21, 8.794, -11.69], [7.585, 2.817, -11.616], [3.942, 8.998, -11.586], [5.868, 5.651, -11.522], [0.105, 2.123, -11.531], [-2.31, 4.612, -11.446], [1.803, 5.688, -11.476], [3.848, 2.187, -11.422], [-3.736, 8.844, -11.163], [3.825, 6.766, -10.799], [-0.242, 6.614, -10.718], [1.905, 3.402, -10.719], [-3.724, 6.531, -10.551], [5.644, 3.472, -10.551], [8.155, 0.577, -10.594], [3.951, 0.031, -10.503], [-5.72, 9.954, -10.449], [9.664, 2.512, -10.386], [3.853, 6.698, -8.367], [-0.047, 6.661, -8.34], [1.921, 3.354, -8.321], [7.694, 0.052, -8.318], [-3.793, 6.633, -8.212], [5.736, 3.386, -8.211], [3.878, 0.029, -8.18], [9.624, 3.263, -8.172], [-5.746, 9.979, -8.131], [1.904, 7.788, -7.553], [0.002, 4.45, -7.489], [3.811, 4.496, -7.478], [5.784, 7.732, -7.471], [1.946, 1.15, -7.456], [5.792, 1.154, -7.455], [-1.902, 7.786, -7.446], [7.702, 4.42, -7.451], [9.611, 1.062, -7.4], [7.693, 4.442, -5.104], [5.77, 7.773, -5.104], [9.616, 1.11, -5.104], [0.0, 4.442, -5.104], [-1.923, 7.773, -5.104], [1.923, 1.11, -5.104], [3.846, 4.442, -5.104], [1.923, 7.773, -5.104], [5.77, 1.11, -5.104], [-1.923, 5.552, -4.318], [-3.846, 8.883, -4.318], [0.0, 2.221, -4.318], [1.923, 5.552, -4.318], [0.0, 8.883, -4.318], [3.846, 2.221, -4.318], [5.77, 5.552, -4.318], [3.846, 8.883, -4.318], [7.693, 2.221, -4.318], [-1.923, 5.552, -1.963], [-3.846, 8.883, -1.963], [0.0, 2.221, -1.963], [1.923, 5.552, -1.963], [0.0, 8.883, -1.963], [3.846, 2.221, -1.963], [5.77, 5.552, -1.963], [3.846, 8.883, -1.963], [7.693, 2.221, -1.963], [0.0, 6.662, -1.178], [-1.923, 9.993, -1.178], [1.923, 3.331, -1.178], [3.846, 6.662, -1.178], [1.923, 9.993, -1.178], [5.77, 3.331, -1.178], [-3.846, 6.662, -1.178], [0.0, 0.0, -1.178], [-1.923, 3.331, -1.178], [0.0, 6.662, 1.178], [-1.923, 9.993, 1.178], [1.923, 3.331, 1.178], [3.846, 6.662, 1.178], [1.923, 9.993, 1.178], [5.77, 3.331, 1.178], [-3.846, 6.662, 1.178], [5.77, 9.993, 1.178], [-1.923, 3.331, 1.178], [1.923, 7.773, 1.963], [5.77, 1.11, 1.963], [3.846, 4.442, 1.963], [5.77, 7.773, 1.963], [9.616, 1.11, 1.963], [7.693, 4.442, 1.963], [-1.923, 7.773, 1.963], [1.923, 1.11, 1.963], [0.0, 4.442, 1.963], [1.923, 7.773, 4.318], [5.77, 1.11, 4.318], [3.846, 4.442, 4.318], [5.77, 7.773, 4.318], [9.616, 1.11, 4.318], [7.693, 4.442, 4.318], [-1.923, 7.773, 4.318], [1.923, 1.11, 4.318], [0.0, 4.442, 4.318], [3.846, 8.883, 5.104], [7.693, 2.221, 5.104], [5.77, 5.552, 5.104], [-3.846, 8.883, 5.104], [0.0, 2.221, 5.104], [-1.923, 5.552, 5.104], [0.0, 8.883, 5.104], [3.846, 2.221, 5.104], [1.923, 5.552, 5.104], [7.699, 2.359, 7.416], [5.69, 5.581, 7.435], [-1.879, 5.625, 7.464], [0.084, 2.23, 7.429], [-3.854, 8.889, 7.483], [3.886, 2.196, 7.522], [1.962, 5.549, 7.484], [3.83, 8.926, 7.487], [0.034, 8.888, 7.539], [7.647, 6.639, 8.114], [-1.836, 3.343, 8.162], [7.684, 0.135, 8.206], [1.971, 3.327, 8.324], [11.53, 0.034, 8.256], [5.737, 3.411, 8.342], [3.817, 6.72, 8.336], [-1.941, 9.924, 8.377], [0.074, 6.615, 8.42], [7.199, 2.059, 9.859], [-1.21, 5.107, 9.951], [-0.546, 8.425, 10.017], [9.23, 0.009, 10.072], [3.282, 1.494, 10.167], [0.259, 1.045, 10.408], [7.555, 6.018, 10.35], [9.63, 2.462, 10.418], [5.679, 4.455, 10.566], [1.477, 3.692, 10.607], [3.749, 7.243, 10.657], [5.546, 8.831, 11.033], [3.358, 4.976, 10.946], [1.114, 6.43, 11.124], [-2.222, 9.524, 11.45], [1.924, 8.913, 11.532], [-2.468, 7.122, 11.788], [8.355, 4.247, 11.737], [5.721, 0.522, 11.795], [1.805, 1.793, 12.146], [6.178, 6.799, 12.083], [6.421, 2.82, 12.072], [-0.562, 2.917, 12.275], [-0.801, 5.356, 12.276], [-4.284, 9.411, 12.594], [3.962, 3.109, 12.4], [8.389, 1.479, 12.414], [-0.195, 7.955, 12.492], [4.042, 9.071, 12.822], [-1.763, 9.045, 13.928], [1.288, 4.261, 14.119], [1.293, 9.124, 13.993], [3.0, 6.899, 14.131], [2.443, 1.53, 14.388], [5.418, 4.834, 14.278], [-1.637, 4.403, 14.3], [-0.71, 1.124, 14.381], [-3.378, 6.666, 14.327], [5.411, 1.47, 14.476], [-3.186, 8.2, 16.583], [6.932, 5.65, 16.646], [-1.739, 5.726, 16.674], [-0.326, 3.162, 16.585], [9.717, 0.692, 16.839], [1.057, 0.676, 16.644], [2.594, 8.185, 16.586], [1.191, 5.619, 16.671], [4.007, 5.66, 16.69], [5.516, 3.159, 16.706], [3.988, 0.613, 16.679], [6.916, 0.629, 16.656], [5.478, 8.203, 16.55], [8.365, 3.152, 16.539], [-0.259, 8.093, 16.355], [2.652, 3.113, 16.814], [5.436, 9.875, 19.04], [4.067, 7.402, 18.906], [6.89, 7.3, 18.933], [8.353, 4.818, 18.977], [6.925, 2.246, 19.025], [9.749, 2.404, 19.109], [-0.323, 9.729, 18.934], [-1.781, 7.349, 18.981], [1.117, 7.349, 18.871], [2.616, 4.809, 19.128], [1.106, 2.38, 19.049], [4.053, 2.281, 19.138], [2.555, 9.815, 19.191], [5.454, 4.797, 19.06], [-3.221, 9.798, 18.984], [-0.317, 4.861, 19.021]]}, "structure_relaxed_in_r2scan": {"lattice_angstrom": [[11.539, 0.0, 0.0], [-5.77, 9.993, 0.0], [3.478, -2.862, 39.228]], "species": ["Pb", "Pd", "Pb", "Pd", "Pb", "Pb", "Pd", "Pd", "Pd", "Pd", "Pd", "Pd", "Pd", "Pd", "Pd", "Si", "Si", "Si", "Pd", "Si", "Si", "Pd", "Pd", "Pd", "Pb", "Pd", "Pd", "Pd", "Pb", "Pb", "Si", "Pd", "Si", "Si", "Pd", "Pd", "Pb", "Si", "Si", "Pd", "Pd", "Pd", "Pd", "Si", "Si", "Si", "Si", "Si", "Pd", "Si", "Si", "Si", "Si", "Si", "Si", "Si", "Si", "Si", "Si", "Si", "Si", "Si", "Si", "Si", "Si", "Si", "Si", "Si", "Si", "Si", "Si", "Si", "Si", "Si", "Si", "Si", "Si", "Si", "Si", "Si", "Si", "Si", "Si", "Si", "Si", "Si", "Si", "Si", "Si", "Si", "Si", "Si", "Si", "Si", "Si", "Si", "Si", "Si", "Si", "Si", "Si", "Si", "Si", "Si", "Si", "Si", "Si", "Si", "Si", "Si", "Si", "Si", "Si", "Si", "Si", "Si", "Si", "Si", "Si", "Si", "Si", "Si", "Si", "Si", "Si", "Si", "Si", "Si", "Si", "Si", "Si", "Si", "Si", "Si", "Si", "Si", "Si", "Si", "Si", "Si", "Si", "Si", "Si", "Si", "Si", "Si", "Si", "Si", "Si", "Si", "Si", "Si", "Si", "Si", "Si", "Si", "Si", "Si", "Si", "Si", "Si", "Si", "Si", "Si", "Si", "Si", "Si", "Si", "Si", "Pd", "Pd", "Pd", "Pd", "Pd", "Pd", "Si", "Si", "Pd", "Pd", "Pd", "Si", "Si", "Pd", "Si", "Si", "Pd", "Pd", "Pd", "Si", "Pd", "Si", "Pd", "Si", "Pd", "Pd", "Pd", "Si", "Pd", "Pd", "Pb", "Pd", "Pb", "Pd", "Pb", "Pd", "Pb", "Pb", "Pb", "Pd", "Pd", "Pd", "Pd", "Pd", "Pd", "Pd", "Pd", "Pd", "Pd", "Pd", "Pd", "Pb", "Pb", "Pb", "Pb", "Pd", "Pd", "Pd", "Pd", "Pd", "Pd", "Pd", "Pd", "Pd", "Pd", "Pd", "Pd", "Pb", "Pb", "Pb", "Pb"], "cartesian_positions_angstrom": [[-0.809, 9.582, -18.112], [3.526, 6.74, -17.974], [7.705, 4.581, -17.882], [9.086, 1.803, -17.949], [4.862, 9.378, -17.896], [2.109, 3.952, -17.926], [-3.702, 9.713, -17.889], [1.975, 9.35, -17.885], [-1.017, 4.339, -17.815], [4.914, 4.413, -17.571], [6.391, 1.923, -17.633], [6.333, 7.021, -17.591], [-2.244, 7.152, -17.66], [0.36, 1.856, -17.661], [0.703, 6.567, -17.492], [-1.084, 5.854, -16.061], [-1.398, 2.714, -16.079], [2.515, 6.025, -15.953], [4.038, 1.13, -15.961], [-2.756, 8.835, -15.953], [5.651, 3.041, -15.725], [3.67, 8.238, -15.664], [-5.106, 8.96, -15.378], [8.48, 0.995, -15.244], [0.936, 8.59, -15.351], [3.531, 3.889, -15.027], [7.924, 3.71, -15.078], [-3.155, 6.583, -15.045], [5.395, 6.161, -14.866], [1.42, 1.849, -15.056], [4.185, 9.706, -13.93], [-1.23, 9.382, -13.844], [4.546, 1.91, -13.703], [6.948, 1.95, -13.677], [2.441, 6.528, -13.644], [-1.008, 2.367, -13.701], [-0.082, 5.064, -13.651], [-3.463, 8.655, -13.608], [7.758, 5.214, -13.159], [0.509, 0.042, -12.814], [1.778, 9.687, -12.746], [3.847, 4.553, -12.172], [-2.121, 7.07, -12.331], [-0.21, 8.82, -11.678], [7.568, 2.828, -11.609], [3.957, 8.964, -11.596], [5.903, 5.593, -11.565], [0.088, 2.166, -11.545], [-2.264, 4.56, -11.385], [1.756, 5.68, -11.452], [3.835, 2.18, -11.422], [-3.727, 8.826, -11.145], [3.821, 6.752, -10.816], [-0.229, 6.672, -10.705], [1.882, 3.402, -10.71], [-3.742, 6.506, -10.561], [5.633, 3.437, -10.547], [8.186, 0.56, -10.571], [3.934, 0.035, -10.494], [-5.739, 9.949, -10.462], [9.651, 2.444, -10.346], [3.846, 6.692, -8.387], [-0.061, 6.674, -8.33], [1.922, 3.358, -8.321], [7.696, 0.045, -8.299], [-3.792, 6.64, -8.218], [5.732, 3.382, -8.215], [3.871, 0.037, -8.177], [9.616, 3.273, -8.156], [-5.747, 9.985, -8.142], [1.904, 7.78, -7.552], [0.0, 4.458, -7.492], [3.812, 4.498, -7.48], [5.776, 7.732, -7.484], [1.941, 1.157, -7.455], [5.789, 1.152, -7.453], [-1.912, 7.798, -7.438], [7.692, 4.429, -7.451], [9.609, 1.07, -7.395], [7.693, 4.442, -5.104], [5.77, 7.773, -5.104], [9.616, 1.11, -5.104], [0.0, 4.442, -5.104], [-1.923, 7.773, -5.104], [1.923, 1.11, -5.104], [3.846, 4.442, -5.104], [1.923, 7.773, -5.104], [5.77, 1.11, -5.104], [-1.923, 5.552, -4.318], [-3.846, 8.883, -4.318], [0.0, 2.221, -4.318], [1.923, 5.552, -4.318], [0.0, 8.883, -4.318], [3.846, 2.221, -4.318], [5.77, 5.552, -4.318], [3.846, 8.883, -4.318], [7.693, 2.221, -4.318], [-1.923, 5.552, -1.963], [-3.846, 8.883, -1.963], [0.0, 2.221, -1.963], [1.923, 5.552, -1.963], [0.0, 8.883, -1.963], [3.846, 2.221, -1.963], [5.77, 5.552, -1.963], [3.846, 8.883, -1.963], [7.693, 2.221, -1.963], [0.0, 6.662, -1.178], [-1.923, 9.993, -1.178], [1.923, 3.331, -1.178], [3.846, 6.662, -1.178], [1.923, 9.993, -1.178], [5.77, 3.331, -1.178], [-3.846, 6.662, -1.178], [0.0, 0.0, -1.178], [-1.923, 3.331, -1.178], [0.0, 6.662, 1.178], [-1.923, 9.993, 1.178], [1.923, 3.331, 1.178], [3.846, 6.662, 1.178], [1.923, 9.993, 1.178], [5.77, 3.331, 1.178], [-3.846, 6.662, 1.178], [5.77, 9.993, 1.178], [-1.923, 3.331, 1.178], [1.923, 7.773, 1.963], [5.77, 1.11, 1.963], [3.846, 4.442, 1.963], [5.77, 7.773, 1.963], [9.616, 1.11, 1.963], [7.693, 4.442, 1.963], [-1.923, 7.773, 1.963], [1.923, 1.11, 1.963], [0.0, 4.442, 1.963], [1.923, 7.773, 4.318], [5.77, 1.11, 4.318], [3.846, 4.442, 4.318], [5.77, 7.773, 4.318], [9.616, 1.11, 4.318], [7.693, 4.442, 4.318], [-1.923, 7.773, 4.318], [1.923, 1.11, 4.318], [0.0, 4.442, 4.318], [3.846, 8.883, 5.104], [7.693, 2.221, 5.104], [5.77, 5.552, 5.104], [-3.846, 8.883, 5.104], [0.0, 2.221, 5.104], [-1.923, 5.552, 5.104], [0.0, 8.883, 5.104], [3.846, 2.221, 5.104], [1.923, 5.552, 5.104], [7.69, 2.396, 7.43], [5.699, 5.607, 7.434], [-1.873, 5.627, 7.48], [0.093, 2.243, 7.422], [-3.862, 8.9, 7.489], [3.881, 2.226, 7.525], [1.973, 5.574, 7.457], [3.833, 8.94, 7.467], [0.036, 8.907, 7.534], [7.658, 6.649, 8.145], [-1.829, 3.328, 8.166], [7.681, 0.151, 8.171], [1.969, 3.374, 8.289], [11.531, 0.05, 8.225], [5.729, 3.438, 8.321], [3.827, 6.748, 8.299], [-1.949, 9.958, 8.328], [0.096, 6.611, 8.427], [7.104, 2.016, 9.839], [-1.134, 5.024, 9.89], [-0.64, 8.486, 9.909], [9.208, -0.067, 10.024], [3.409, 1.469, 10.214], [0.244, 0.935, 10.441], [7.487, 6.015, 10.384], [9.615, 2.352, 10.395], [5.647, 4.431, 10.594], [1.448, 3.618, 10.582], [3.764, 7.17, 10.652], [5.568, 8.715, 11.0], [3.287, 4.924, 10.976], [1.079, 6.465, 10.978], [-2.23, 9.478, 11.468], [1.924, 8.88, 11.521], [-2.414, 7.041, 11.758], [8.387, 4.219, 11.702], [5.724, 0.467, 11.807], [1.803, 1.745, 12.136], [6.165, 6.76, 12.173], [6.446, 2.799, 12.069], [-0.579, 2.865, 12.258], [-0.74, 5.31, 12.225], [-4.293, 9.348, 12.569], [3.919, 3.105, 12.45], [8.392, 1.44, 12.355], [-0.137, 7.901, 12.528], [4.05, 9.023, 12.769], [-1.781, 9.028, 13.899], [1.317, 4.255, 14.102], [1.342, 9.152, 13.986], [3.018, 6.97, 14.251], [2.451, 1.486, 14.371], [5.373, 4.842, 14.282], [-1.585, 4.402, 14.272], [-0.714, 1.059, 14.368], [-3.347, 6.635, 14.331], [5.423, 1.436, 14.477], [-3.157, 8.198, 16.558], [6.917, 5.656, 16.638], [-1.738, 5.731, 16.656], [-0.315, 3.154, 16.546], [9.72, 0.712, 16.836], [1.056, 0.683, 16.639], [2.595, 8.206, 16.646], [1.173, 5.628, 16.64], [4.014, 5.659, 16.697], [5.533, 3.16, 16.68], [3.991, 0.627, 16.681], [6.92, 0.637, 16.68], [5.503, 8.217, 16.6], [8.386, 3.17, 16.535], [-0.243, 8.111, 16.353], [2.663, 3.118, 16.808], [5.426, 9.895, 19.043], [4.077, 7.405, 18.905], [6.907, 7.328, 18.922], [8.339, 4.843, 18.965], [6.923, 2.256, 19.0], [9.721, 2.424, 19.097], [-0.337, 9.728, 18.925], [-1.773, 7.352, 18.983], [1.108, 7.348, 18.872], [2.589, 4.83, 19.092], [1.092, 2.397, 19.021], [4.055, 2.296, 19.121], [2.538, 9.818, 19.208], [5.453, 4.794, 19.066], [-3.227, 9.812, 18.972], [-0.342, 4.869, 19.02]]}}], "notes_on_the_results": {"notes": ["in all of its cells the two crystals have mixed, so the interface isn't abrupt: the barrier there is that of the mixed layer found, and not of the contact's own crystal and face, and the interface energy includes the heat of that reaction, as far as this thin cell and short search let it go", "the search could add or remove atoms at the chemical potentials given, as if from a reservoir, and the interface energy includes what that gained; had the two crystals been their only source, with pure elements left over, the same cells would give 0.06 J/m², or less if those elements reacted in turn"]}, "run_times": ["structure search with the learned potential PET-MAD, 3 runs (182 to 240 atoms): 710 to 983 s each on 16 vCPUs (AMD EPYC, Intel Xeon).", "r²SCAN relaxation in our DFT code, 3 runs (182 to 240 atoms): 202 to 601 s each on 16 vCPUs (AMD EPYC, Intel Xeon).", "r²SCAN single point in our DFT code (199 atoms): 753 s on 60 vCPUs (AMD EPYC).", "r²SCAN single point in our DFT code (182 atoms): 491 s on 16 vCPUs (AMD EPYC).", "r²SCAN single point in our DFT code (240 atoms): 438 s on 60 vCPUs (AMD EPYC)."]}